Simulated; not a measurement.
{"formula": "P2Se", "space_group": "C2/m", "property": "orbital make-up of the electronic states", "method": {"name": "r²SCAN+rVV10, with Löwdin's projections of the states", "program": "our DFT code", "known_error": "In our tests on 61 crystals, our DFT code and VASP agreed within 0.05 eV on a centre and 1 point on a share nine times in ten, but another choice of orbitals often changes a share by 10 to 60% of itself, and typically moves a centre by 0.1 eV, or by 0.3 for an early metal's d and 0.7 for a metal's p."}, "notes": ["Our DFT code projects the states on free atoms' orbitals, made orthogonal by Löwdin's method, and our own script averages over energy, so counts and shares are approximate.", "A shell's centre is the mean energy of the middle 80% of its filled states, over all its element's atoms, and its marks are the means around their 10% and 90% points. Its count includes its share of the bonds, so a formally empty shell has one too.", "Energies are from the valence-band top, and states are counted down to −17 eV. A shell may have gaps between its marks, so its centre is a mean and needn't be a level. Weight in a distant band can pull a mark far out, and the centre too.", "The shares of the highest filled and the lowest empty state are means over any states that are degenerate with them. Those within 0.3 eV can differ, since a flatter band nearby can outweigh that state.", "The rest of the states lies in shells that aren't named, such as most elements' outer s, or in no orbital, as between the atoms.", "These states are calculated without spin–orbit coupling, which would split Se 4p."], "caution": "The crystal's structure or ground state is in some doubt; see the notes after the results.", "structure": {"cell": {"a": 10.703, "b": 3.313, "c": 8.697, "beta": 95.6}, "sites": [["P", "4i", 0.0939, 0, 0.1853], ["P", "4i", 0.2795, 0, 0.0848], ["Se", "4i", 0.3602, 0, 0.6351]], "relaxed_in": "r²SCAN+rVV10", "starting_structure": "a calculated one from the Alexandria database"}, "values": {"filled_shells": {"P 3p": {"electrons_per_atom": 3.2, "centre_eV": null, "lower_mark_eV": null, "upper_mark_eV": -1.6}, "Se 4p": {"electrons_per_atom": 4.2, "centre_eV": -3.76, "lower_mark_eV": -8.2, "upper_mark_eV": -1.4}}, "shares_within_0.3_eV_of_the_valence_band_top_percent": {"P 3p": 65, "Se 4p": 18, "the rest": 17}, "shares_within_0.3_eV_of_the_conduction_band_bottom_percent": {"P 3p": 52, "Se 4p": 30, "the rest": 18}, "shares_of_the_highest_filled_state_percent": {"P 3p": 70, "Se 4p": 13, "the rest": 17}, "shares_of_the_lowest_empty_state_percent": {"P 3p": 50, "Se 4p": 33, "the rest": 18}}, "ground_state": {"method": "r²SCAN+rVV10", "program": "our DFT code", "energy_above_hull_meV_per_atom": 91, "magnetic_order": "none"}, "notes_on_the_results": {"notes": ["Part of P 3p lies far down, among the s bands, which pull its lower mark down to −11.4 eV, and can pull its centre too, which comes out at −4.72 eV, so neither is given as a value.", "The remaining notes are on the crystal's structure and ground state.", "The crystal's relaxation began in space group P-1 with 6 atoms in the primitive cell, and ended within 0.03 Å of the higher symmetry of space group C2/m.", "At its size, the gap in r²SCAN+rVV10 is typically 20 to 40% too narrow, by our tests, and can be under half the real one."]}, "run_times": {"this_property": ["Our DFT code, r²SCAN+rVV10 single point with density of states (6 atoms, 216 k-points, 1,386-point k-mesh for the density of states): 16 s on 16 vCPUs (Intel Xeon)."]}}